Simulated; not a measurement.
{"formula": "La2Ir3PtSn4", "space_group": "P-4m2", "property": "Mössbauer parameters", "of": {"nucleus": "193Ir"}, "method": {"name": "r²SCAN", "program": "dft", "known_error": "These runs use the DFT code's usual PAW data, as the ground state did."}, "notes": ["The hyperfine field rests on the calculated magnetic order, leaves out its orbital and dipolar parts, which can be as large, and isn't given as a value. It has hardly been tested at this nucleus, and may be several times off.", "Spin–orbit coupling is left out, which can move the gradients at and beside Ir, Pt and Sn. In our tests it moved some heavy elements' by next to nothing, and Bi's in Bi₂Se₃ by over half.", "The gradients are those of the magnetic state, whose order, uneven filling of the orbitals or slight distortion can give a site a gradient or an asymmetry that the structure's symmetry forbids."], "caution": "Some of these results are doubtful; see the notes after them.", "values": {"sites": {"Ir1": {"isomer_shift_mm_per_s": -0.69, "quadrupole_splitting_mm_per_s": -1.12, "Vzz_1e21_V_per_m2": -7.26, "asymmetry": 0, "Vzz_axis": "along c", "contact_hyperfine_field_T": null}, "Ir2": {"isomer_shift_mm_per_s": 0.24, "quadrupole_splitting_mm_per_s": -0.41, "Vzz_1e21_V_per_m2": -2.46, "asymmetry": 0.73, "Vzz_axis": "along c (towards a neighbouring Sn)", "contact_hyperfine_field_T": null}}, "mean_isomer_shift_mm_per_s": -0.07}, "structure": {"cell": {"a": 4.509, "c": 10.89}, "sites": [["La", "2g", 0, 0.5, 0.254], ["Ir", "1a", 0, 0, 0], ["Ir", "2g", 0, 0.5, 0.6316], ["Pt", "1b", 0.5, 0.5, 0], ["Sn", "1c", 0.5, 0.5, 0.5], ["Sn", "1d", 0, 0, 0.5], ["Sn", "2g", 0, 0.5, 0.8687]], "relaxed_in": "r²SCAN", "starting_structure": "a calculated one from the Alexandria database"}, "ground_state": {"method": "r²SCAN", "program": "dft", "energy_above_hull_meV_per_atom": 30, "magnetic_order": "antiferromagnetic", "kind_of_order_is_decided_in_this_method": false}, "notes_on_the_results": {"notes": ["The parameters are for atoms at rest. Velocities are for the γ ray of 73 keV. The splitting has the sign of eQVzz, for the ground level's tabulated quadrupole moment Q of +751 mb (Stone, IAEA, INDC(NDS)-0833, 2021). A site's number counts its element's sites in the structure's order.", "At Ir1 the calculation gives a contact hyperfine field of size 20.1 T.", "At Ir2, a coarser mesh of k-points changes the quadrupole splitting by 0.04 mm/s.", "At Ir2 the calculation gives a contact hyperfine field of zero.", "By Löwdin's projections in the DFT code, Ir1's d orbitals hold 8.20 electrons, and dxy + dx²−y² − (dxz + dyz)/2 − dz² is −0.14, with z along the axis of Vzz; Ir2's d orbitals hold 8.24 electrons, and dxy + dx²−y² − (dxz + dyz)/2 − dz² is −0.05, with z along the axis of Vzz. These counts move charge from anions to cations, so they compare only between sites with like neighbours, and to about 0.03 electron. A positive imbalance makes Vzz more positive, but uneven p orbitals, which aren't counted, often outweigh it.", "The isomer shift is against Ir metal, from the density at the nucleus by a straight line that is fitted to the measured shifts of 7 sites. So few sites make the known error itself unsure, and five of them are complex ions, which we calculated in salts of our own choice.", "The remaining notes are on the crystal's structure and ground state.", "The magnetic order is undecided, since the lowest states are too close to rank with confidence. DFT often gives a metal weak moments that the real one lacks, so this one's may not be real."]}, "run_times": {"this_property": ["r²SCAN single point with electric field gradients (20 atoms, 392 k-points, spin-polarised): 3.4 min on 16 vCPUs (Intel Xeon).", "r²SCAN single point with electric field gradients on a coarser k-mesh as a check (20 atoms, 243 k-points, spin-polarised): 3.6 min on 16 vCPUs (Intel Xeon).", "r²SCAN single point (20 atoms, 256 k-points, spin-polarised): 98 s on 16 vCPUs (AMD EPYC).", "Together these used 2.3 vCPU-hours."]}}